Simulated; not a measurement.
{"formula": "Cu2InAlTe4", "space_group": "I-42m", "property": "point defect", "of": {"defect": "Te vacancy"}, "method": {"name": "HSE06 supercell at one k-point, with the atoms held where r²SCAN+rVV10 left them after a search in PBEsol, and corrected for its size", "program": "VASP 6.6.1, with our DFT code for the band gap and the permittivities, and pydefect 0.10.1 for the correction", "known_error": "Seven anion vacancies' levels were 0.5 eV from measured ones on average."}, "notes": ["Charges from +2 to −2 were calculated, in a supercell of 48 atoms whose images lie 11.4 Å apart. There, at one mean-value k-point, away from Γ, VASP relaxed 13 defect structures with PBEsol, and then, with r²SCAN+rVV10, the best at each charge that the defect held. A relaxation stops, often at its first step in the second functional, once it is predicted to gain under 4 meV more in the first or 8 meV in the second, and that gain is counted. One that runs out of steps may have up to 50 meV left. The size correction (after Kumagai and Oba) uses a static permittivity of 11.5 to 12.0 by axis.", "Only the nearest neighbours are listed, so longer bonds may be left out.", "The remaining notes are on the crystal's structure and ground state.", "r²SCAN+rVV10 puts Cu's and Ag's filled d levels too high, so such a compound's gap is typically 0.6 to 1.1 eV too narrow, and can close.", "With spin–orbit coupling a gap in r²SCAN+rVV10 is usually too narrow, so it needn't be nearer the real one than the gap without."], "caution": "Some of these results are doubtful; see the notes after them.", "values": {"host_band_gap_eV": 1.19, "stable_charges": null, "transition_levels": [{"charges": "+2/0", "above_valence_band_eV": null, "below_conduction_band_eV": null}, {"charges": "0/-2", "above_valence_band_eV": null, "below_conduction_band_eV": null}]}, "structure": {"cell": {"a": 6.1, "c": 12.197}, "sites": [["Cu", "4d", 0, 0.5, 0.25], ["In", "2a", 0, 0, 0], ["Al", "2b", 0, 0, 0.5], ["Te", "8i", 0.2372, 0.2372, 0.3638]], "relaxed_in": "r²SCAN+rVV10", "starting_structure": "a calculated one from the Alexandria database"}, "ground_state": {"method": "r²SCAN+rVV10", "program": "our DFT code", "energy_above_hull_meV_per_atom": 3, "magnetic_order": "none"}, "notes_on_the_results": {"notes": ["VASP then ran HSE06 on four of the defect's structures and on the perfect cell, with the atoms held. Those are the states that were stable in r²SCAN or might become so, and the hybrid hasn't tested any other charge. The valence-band top is the perfect cell's highest level, moved by r²SCAN's step from its k-point to the true top, and the gap of 1.2 eV is HSE06's by our DFT code. These values leave out spin–orbit coupling, which narrows the ground state's gap by 0.16 eV.", "As the Fermi level rises through the gap, the defect's charge seems to go from +2 to 0, then −2. (+2/0) isn't settled: at a charge of +1, not every starting structure settled in the search for a distortion that traps its electron. Whatever that state's energy, the charges +2 and 0 cross 0.02 eV above the valence-band top and 1.17 eV below the conduction-band bottom. The charge of 0 may not be stable at all, since the state at a charge of +1 may lie lower. (0/−2) isn't settled, and came out 1.11 eV above the valence-band top and 0.08 eV below the conduction-band bottom. It takes more than one electron at once, but there the charge −1 lies 0.02 eV higher, so near that a negative U isn't shown.", "Counting from the valence-band top, the study from r²SCAN+rVV10's energies, in the same gap, has (0/−2) at 1.07 eV.", "At a charge of +2, its 2 nearest Cu (at first 2.57 Å away) move about 0.6 Å outwards, its nearest Al (at first 2.64 Å away) moves about 0.7 Å outwards, and its nearest In (at first 2.81 Å away) moves about 0.7 Å outwards. At a charge of 0, its 2 nearest Cu (at first 2.57 Å away) move about 0.6 Å outwards, its nearest Al (at first 2.64 Å away) moves about 0.25 Å inwards, and its nearest In (at first 2.81 Å away) moves about 0.8 Å inwards. At a charge of −2, one Cu atom nearby moves 1.4 Å towards the site, and then has 1 Al at 2.40 Å, 2 Te at 2.70 to 2.85 Å and 1 In at 2.74 Å.", "That near the conduction-band bottom, and at so high a charge, (0/−2) may not lie in the gap at all, given the error of the correction for the cell's size. Not every starting structure settled in the search for a distortion that traps an electron at a charge of +2, so a lower state at a charge of +1 may have been missed."]}, "run_times": {"this_property": ["Our DFT code, r²SCAN single point, 2 runs (8 atoms): 9 s (75 k-points) and 13 s (200 k-points) on 4 vCPUs (AMD EPYC).", "Our DFT code, r²SCAN single point with band energies, 3 runs (8 atoms): from 9 s (5×5×5 k-mesh, bands at 7 k-points) to 28 s (5×5×5 k-mesh, bands at 70 k-points) on 4 vCPUs, summing to 46 s.", "Our DFT code, HSE06 single point with band energies (8 atoms, 75 k-points, bands at 2 k-points): 67 s on 16 vCPUs (AMD EPYC).", "Our DFT code, r²SCAN DFPT Γ-point phonons, permittivity and Born charges with their ground state (8 atoms, 200 k-points, further k-points of its own for the field's response): 75 s on 16 vCPUs (AMD EPYC).", "pydefect, finite-size charge corrections, 20 runs: 2 to 3 s each on 4 vCPUs, summing to 44 s.", "Its runs, timed or not, include those on the perfect crystal, and the semilocal search for the defect's structures."]}}